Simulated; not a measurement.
{"formula": "InSbO4", "space_group": "P2_1/c", "property": "Seebeck coefficient against doping and temperature", "of": {"carriers": "holes"}, "method": {"name": "Boltzmann equation at a constant relaxation time, on HSE06's bands with spin–orbit coupling, as our own script fitted them to its levels and r²SCAN's", "program": "The DFT code and BoltzTraP2 26.3.1", "known_error": "In our only tests with gaps over 1 eV in r²SCAN, on three oxides and TiCoSb, whose gaps reach 2.2 eV, it fell short of all 14 measured coefficients, typically by a third."}, "notes": ["BoltzTraP2 interpolated the bands from 203 k-points that symmetry leaves distinct, and misses further points near the edges by about 1 meV.", "Each mass is that of one parabolic band with as many holes and the same conductivity or Seebeck coefficient.", "The values without an axis are for grains of all orientations side by side. In so low a symmetry the axes are the conductivity's principal ones, which are found anew at each doping and temperature.", "While one sign of carrier conducts, the coefficient depends on how the relaxation time changes with energy, and not on its length. The second set of values has scattering in proportion to the density of states, which in doped crystals missed measurements by more, nearly always falling short, and sometimes had the wrong sign.", "Doping only moves the Fermi level in the static crystal's bands, which is crude at 10²¹ per cm³. Phonon drag and polarons are left out, and whether the crystal can be so doped or so heated isn't calculated.", "The remaining notes are on the crystal's structure and ground state.", "The gap of an oxide of Zn, Cd, In or tetravalent Sn in r²SCAN is often half the real one."], "caution": "Some of these results are doubtful; see the notes after them.", "structure": {"cell": {"a": 5.754, "b": 4.802, "c": 5.691, "beta": 111.22}, "sites": [["In", "2a", 0, 0, 0], ["Sb", "2d", 0.5, 0, 0.5], ["O", "4e", 0.1712, 0.1714, 0.3686], ["O", "4e", 0.3631, 0.7141, 0.6737]], "relaxed_in": "r²SCAN", "starting_structure": "a calculated one from the Alexandria database"}, "values": {"net_doping_per_cm3": [1e+18, 1e+19, 1e+20, 1e+21], "seebeck_coefficient_microvolt_per_K": {"300 K": [574, 376, 191, 68], "600 K": [685, 487, 294, 138], "900 K": [760, 562, 366, 190]}, "seebeck_coefficient_with_scattering_by_density_of_states_microvolt_per_K": {"300 K": [508, 312, 132, 13], "600 K": [603, 406, 212, 52], "900 K": [667, 469, 273, 95]}, "seebeck_coefficient_by_axis_microvolt_per_K": {"best conducting": {"300 K": [581, 384, 198, 73], "600 K": [694, 496, 303, 145], "900 K": [767, 569, 373, 194]}, "second": {"300 K": [567, 370, 183, 60], "600 K": [672, 474, 281, 127], "900 K": [747, 549, 354, 180]}, "third": {"300 K": [566, 369, 186, 72], "600 K": [683, 486, 294, 136], "900 K": [764, 566, 370, 196]}}, "conductivity_over_relaxation_time_1e18_per_ohm_m_s": {"300 K": [0.016, 0.16, 1.6, 12], "600 K": [0.013, 0.13, 1.3, 11], "900 K": [0.01, 0.1, 1.0, 8.9]}, "conductivity_over_relaxation_time_by_axis_1e18_per_ohm_m_s": {"best conducting": {"300 K": [0.024, 0.24, 2.3, 20], "600 K": [0.021, 0.21, 2.0, 18], "900 K": [0.017, 0.17, 1.7, 15]}, "second": {"300 K": [0.019, 0.19, 1.8, 12], "600 K": [0.014, 0.14, 1.4, 10], "900 K": [0.011, 0.11, 1.0, 8.6]}, "third": {"300 K": [0.0061, 0.06, 0.56, 4.3], "600 K": [0.0048, 0.047, 0.46, 3.8], "900 K": [0.0038, 0.038, 0.37, 3.2]}}, "fermi_level_below_the_valence_band_top_eV": {"300 K": [-0.11, -0.05, 0.02, 0.16], "600 K": [-0.28, -0.16, -0.03, 0.13], "900 K": [-0.49, -0.31, -0.13, 0.08]}, "conductivity_mass_in_electron_masses": {"300 K": [1.7, 1.7, 1.8, 2.4], "600 K": [2.1, 2.1, 2.2, 2.7], "900 K": [2.7, 2.7, 2.7, 3.1]}, "seebeck_mass_in_electron_masses": {"300 K": [1.9, 1.9, 1.9, 2.3], "600 K": [2.2, 2.2, 2.3, 2.7], "900 K": [2.6, 2.6, 2.7, 2.9]}, "highest_power_factor_over_relaxation_time_1e10_W_per_m_K2_s": {"300 K": 6.3, "600 K": 20, "900 K": 32}, "doping_at_that_power_factor_per_cm3": {"300 K": 3e+20, "600 K": 1e+21, "900 K": 1e+21}, "seebeck_coefficient_at_that_power_factor_microvolt_per_K": {"300 K": 130, "600 K": 138, "900 K": 190}, "gap_of_these_bands_eV": 2.75}, "ground_state": {"method": "r²SCAN", "program": "dft", "energy_above_hull_meV_per_atom": 0, "magnetic_order": "none"}, "notes_on_the_results": {"notes": ["The bands are r²SCAN's, corrected by a fit to HSE06's own levels at 66 k-points. Near the edges the fit misses a point that is left out of it by about 10 meV, on average.", "The bands have a gap of 2.75 eV, against a gap of 1.68 eV in r²SCAN with spin–orbit coupling.", "Within 0.3 eV of their top, the valence bands have maxima at Γ (one valley), at the zone-boundary point k = (0.5, 0, 0) (one valley, 0.26 eV lower) and at Γ (one valley, 0.27 eV lower). Here k is in the reciprocal axes of the conventional cell. Valleys with a barrier of under 15 meV between them count as one.", "The highest power factor is sought among the dopings of 10¹⁷ to 10²¹ per cm³ that give the coefficient the carriers' own sign, and leave the Fermi level within 0.5 eV of the gap. At 600 and 900 K it is still rising at one of those limits."]}, "run_times": {"this_property": ["r²SCAN+SOC single point with band energies, 5 runs (12 atoms, 64 k-points): from 7 s (bands at 11 k-points) to 28 s (bands at 96 k-points) on 16 vCPUs, summing to 70 s.", "Gaussian-process model of a hybrid's correction to the bands, 4 runs: 1 to 2 s each on 4 vCPUs (AMD EPYC), summing to 6 s.", "HSE06+SOC single point with band energies, 3 runs (12 atoms, 24 k-points, light settings): from 47 s to 50 s (both of those: bands at 17 k-points) on 16 vCPUs (AMD EPYC), summing to 2.4 min.", "BoltzTraP2, band interpolation and Boltzmann transport (12 atoms, 9 bands, 203 irreducible k-points): 5 s on 4 vCPUs (AMD EPYC).", "BoltzTraP2, band interpolation and search for valleys (12 atoms, 9 bands, 203 irreducible k-points): 2 s on 4 vCPUs (AMD EPYC).", "Together these used 58 vCPU-minutes."]}}